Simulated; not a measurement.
{"formula": "Ba3Sr3Sb2N2", "space_group": "P6_3/mmc", "property": "point defect", "of": {"defect": "Sr vacancy"}, "method": {"name": "DD-RSH-CAM supercell at one k-point, with the atoms held where r²SCAN+rVV10 left them after a search in PBEsol, and corrected for its size", "program": "VASP 6.6.1, with our DFT code for the band gap and the permittivities, and pydefect 0.10.1 for the correction"}, "notes": ["Charges from +2 to −2 were calculated, in a supercell of 60 atoms whose images lie 12.6 Å apart. There, at one mean-value k-point, away from Γ, VASP relaxed 13 defect structures with PBEsol, and then, with r²SCAN+rVV10, the best at each charge that the defect held. A relaxation stops, often at its first step in the second functional, once it is predicted to gain under 4 meV more in the first or 8 meV in the second, and that gain is counted. One that runs out of steps may have up to 50 meV left. The size correction (after Kumagai and Oba) uses a static permittivity of 28 to 36 by axis.", "At a charge of 0 or above, the vacancy's holes can bond the anions around it in many ways. So further starting structures brought those anions together, or moved one towards the empty site. The most promising new structures, if any, were also relaxed in r²SCAN+rVV10, and count where it finds them clearly lower. A still lower one isn't ruled out.", "Only the nearest neighbours are listed, so longer bonds may be left out.", "The remaining notes are on the crystal's structure and ground state.", "Without spin–orbit coupling, a narrow gap in r²SCAN+rVV10 of a compound of Sb, Te, Hg or Tl can be too wide as well as too narrow."], "caution": "Some of these results are doubtful; see the notes after them.", "structure": {"cell": {"a": 7.428, "c": 12.553}, "sites": [["Ba", "6h", 0.8277, 0.6554, 0.25], ["Sr", "6g", 0.5, 0, 0], ["Sb", "2a", 0, 0, 0], ["Sb", "2c", "1/3", "2/3", 0.25], ["N", "4f", "1/3", "2/3", 0.6147]], "relaxed_in": "r²SCAN+rVV10", "starting_structure": "a calculated one from the Materials Project"}, "values": {"host_band_gap_eV": 1.43, "stable_charges": [1, -2], "further_charges_may_be_stable": true, "transition_levels": [{"charges": "+1/-2", "above_valence_band_eV": null, "below_conduction_band_eV": null}]}, "ground_state": {"method": "r²SCAN+rVV10", "program": "our DFT code", "energy_above_hull_meV_per_atom": 12, "magnetic_order": "none"}, "notes_on_the_results": {"notes": ["VASP then ran DD-RSH-CAM on three of the defect's structures and on the perfect cell, with the atoms held. Those are the states that were stable in r²SCAN or might become so, and the hybrid hasn't tested any other charge. The valence-band top is the perfect cell's highest level, moved by r²SCAN's step from its k-point to the true top, and the gap of 1.4 eV is DD-RSH-CAM's by our DFT code. These values leave out spin–orbit coupling, which narrows the ground state's gap by 0.06 eV. DD-RSH-CAM's share of exact exchange falls from 100% at short range to 12% at long range, which is the inverse of the crystal's electronic permittivity, and is half way between at 0.4 Å.", "A hybrid can put a charge's structures and spins in another order than r²SCAN+rVV10 does, and tends to favour bonds between anions. So any other one that r²SCAN+rVV10 had relaxed was to be repeated too, if by r²SCAN+rVV10's differences of energy it would come within 0.2 eV of being stable in DD-RSH-CAM, within 0.5 eV at a charge that DD-RSH-CAM hadn't yet run, or within 0.8 eV where it has more such bonds than r²SCAN+rVV10's choice. None came so near.", "As the Fermi level rises through the gap, the defect's charge goes from +1 to −2.", "At a charge of −2, its 2 nearest N (at first 2.58 Å away) move about 0.15 Å outwards. At a charge of +1, with one unpaired electron and 56% of the atoms' spin on two N, one N atom nearby moves 2.2 Å, into the empty site, and then has 1 N at 1.20 Å, while one other N atom moves 2.1 Å towards the site.", "In DD-RSH-CAM some of the charge is in a band at a charge of −1, so that state is left out.", "At a charge of +1, DD-RSH-CAM leaves a force of 2.1 eV/Å, net of any in the perfect cell, on an atom, so that state might gain up to some tenths of an eV by relaxing.", "The study in r²SCAN has these doubts, which the hybrid hasn't tested. With the Fermi level at the valence-band top, Ba on Sr's site and a distant vacancy of Ba together cost 0.6 eV less, so there this vacancy may turn into such a pair.", "A charge of 0 or −1 came out stable in r²SCAN, and here its energy is only an estimate, so the level that skips it may be false.", "Separate calculations, on this crystal or similar ones, suggest that, at a charge of +1, the vacancy may have a lower structure than this search found. So the values that this is estimated to change most aren't given, and others may be off by some tenths of an eV. The other values and notes are for the structures that were found, which may persist behind a barrier that wasn't calculated."], "on_the_method": {"known_error": "This sort of defect wasn't checked systematically, but donors' levels deeper than 0.1 eV were 0.4 eV from measured ones on average, and anion vacancies' 0.2 eV."}}, "run_times": {"this_property": ["Our DFT code, r²SCAN DFPT permittivity and Born charges with their ground state (20 atoms, 75 k-points, further k-points of its own for the field's response): 2.6 min on 16 vCPUs (AMD EPYC).", "Our DFT code, RPA@r²SCAN dielectric matrix at one q-point with its ground state (20 atoms, 4 k-points, 2,502 empty bands, 100 eV screening cutoff): 96 s on 16 vCPUs (AMD EPYC).", "Our DFT code, DD-RSH-CAM single point (20 atoms, 48 k-points): 2.5 min on 32 vCPUs (Intel Xeon).", "Our DFT code, DD-RSH-CAM's screened stand-in single point with band energies (20 atoms, 48 k-points, bands at 2 k-points): 2.3 min on 32 vCPUs (AMD EPYC).", "Our DFT code, r²SCAN single point, 2 runs (20 atoms): 14 s (18 k-points) and 14 s (75 k-points) on 4 vCPUs (Intel Xeon 6975P-C).", "Our DFT code, r²SCAN single point with band energies, 2 runs (20 atoms, 75 k-points): 14 s (bands at 3 k-points) and 87 s (bands at 48 k-points) on 4 vCPUs (Intel Xeon).", "Our DFT code, HSE06 single point with band energies (20 atoms, 48 k-points, bands at 2 k-points): 4.2 min on 32 vCPUs (Intel Xeon).", "Our DFT code, r²SCAN single point with band energies (20 atoms, 48 k-points, bands at 4 k-points): 29 s on 4 vCPUs (Intel Xeon).", "Our DFT code, r²SCAN DFPT Γ-point phonons, permittivity and Born charges with their ground state (20 atoms, 75 k-points, further k-points of its own for the field's response): 6.2 min on 16 vCPUs (Intel Xeon).", "pydefect, finite-size charge corrections, 16 runs: 2 to 4 s each on 4 vCPUs, summing to 44 s.", "Its runs, timed or not, include those on the perfect crystal, and the semilocal search for the defect's structures."]}}